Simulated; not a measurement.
{"formula": "ZrSiO4", "space_group": "I4_1/amd", "property": "the elastic constants, and the bulk, shear and Young's moduli", "method": {"name": "small strains, starting from the crystal as relaxed in rev-vdW-DF2", "program": "VASP 6.6.1", "run_in": "rev-vdW-DF2", "as_run": ["VASP strained the relaxed crystal, in rev-vdW-DF2."], "in_general": "The cell is strained slightly along each independent direction, its atoms are relaxed, and the elastic constants are read from the stresses, in the ground state's own method and magnetic order. The moduli are Hill's means for a dense polycrystal at 0 K. They say how a perfect crystal gives at first, and nothing of when it yields or breaks. Our DFT code, VASP or ABINIT gives the forces and stresses, and our own scripts fit the constants to them. Outside our DFT code they also relax the atoms, and they correct VASP's stress for its cutoff."}, "notes": ["VASP strained the relaxed crystal, in rev-vdW-DF2."], "values": {"bulk_modulus_in_GPa": 215, "shear_modulus_in_GPa": 101, "Young's_modulus_in_GPa": 262}, "structure": {"origin_choice": 2, "cell": {"a": 6.638, "c": 6.019}, "sites": [["Zr", "4a", 0, 0.75, 0.125], ["Si", "4b", 0, 0.25, 0.375], ["O", "16h", 0, 0.0655, 0.1948]], "relaxed_in": "rev-vdW-DF2", "starting_structure": "a measured one from the Crystallography Open Database"}, "notes_on_the_results": {"notes": ["Elastic constants in GPa (atoms relaxed under strains of about 1%, x along a and y in the plane of a and b): C₁₁ = 400, C₁₂ = 64.1, C₁₃ = 145, C₃₃ = 452, C₄₄ = 104, C₆₆ = 46.0.", "A polycrystal, by Hill's mean: bulk modulus 215 GPa, shear modulus 101 GPa, Young's modulus 262 GPa, Poisson's ratio 0.30."]}, "run_times": {"this_calculation": ["The learned potential PET-OMat, finite-difference Hessian to precondition DFT's relaxation, 4 runs (12 atoms): 8 s each on 4 vCPUs (AMD EPYC), summing to 32 s.", "VASP, rev-vdW-DF2 relaxation in a fixed cell for the elastic constants, 4 runs (12 atoms, 144 k-points): from 2.1 min (2 steps) to 12 min (3 steps) on 16 vCPUs (AMD EPYC), summing to 20 min.", "Together these used 5.3 vCPU-hours."]}}